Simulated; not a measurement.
{"formula": "TlBiCoF6", "space_group": "P3", "property": "band gap", "method": {"name": "HSE06, without phonons or spin–orbit coupling, but for the values that name the coupling", "program": "dft", "known_error": "In our tests on 44 magnetic insulators of 3d metals, HSE06 missed the measured gap, mostly an edge of absorption, by 0.7 eV on average, and was usually too wide."}, "notes": ["The least direct gap is taken within one spin.", "Excitations within a partly filled d shell can absorb light far below this gap.", "That is with the moments along c, and is only an estimate, since a magnet's band edges may be other states in the two methods.", "The remaining notes are on the crystal's structure and ground state.", "r²SCAN+U can choose the wrong magnetic order, or give one to a crystal that really has none."], "caution": "The crystal's structure or ground state is in some doubt; see the notes after the results.", "values": {"band_gap_eV": 4.76, "gap_type": "indirect", "valence_top_at": "M", "conduction_bottom_at": "L", "least_direct_gap_eV": 4.9, "least_direct_gap_at": "L", "band_gap_with_spin_orbit_eV": 4.22, "sizes_of_the_largest_moments_within_atomic_spheres_μB": {"Co": 2.65}}, "structure": {"cell": {"a": 5.82, "c": 5.147}, "sites": [["Tl", "1a", 0, 0, 0], ["Bi", "1b", "1/3", "2/3", 0.4964], ["Co", "1c", "2/3", "1/3", 0.5907], ["F", "3d", 0.0204, 0.5763, 0.7852], ["F", "3d", 0.3453, 0.0655, 0.3862]], "relaxed_in": "r²SCAN+U (U = 2.3 eV on Co)", "starting_structure": "a calculated one from the Alexandria database"}, "ground_state": {"method": "r²SCAN+U", "program": "dft", "energy_above_hull_meV_per_atom": 72, "band_gap_eV": 3.84, "band_gap_with_spin_orbit_eV": 3.3, "magnetic_order": "ferromagnetic", "kind_of_order_is_decided_in_this_method": false}, "notes_on_the_results": {"notes": ["Both edges belong to the minority spin.", "The gap with spin–orbit coupling is HSE06's, less the 0.54 eV that the coupling takes from the gap in r²SCAN+U on this structure.", "The remaining notes are on the crystal's structure and ground state.", "The magnetic order is undecided, since the lowest states are too close to rank with confidence.", "The gap depends on the order: in r²SCAN+U and on the same k-points, another state, with opposed spins and no net moment, has a gap that is 0.10 eV wider."]}, "run_times": {"this_property": ["HSE06 single point with band energies (9 atoms, 4×4×4 k-mesh, bands at 2 k-points, spin-polarised): 25 s on 16 vCPUs (AMD EPYC)."]}}